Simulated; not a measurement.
{"subject": "A step of wet etching: the Ge–O bond of Ge(OH)₃–OSiH₃, attacked in water by HF₂⁻, with 1 further water molecule", "context": "The cluster is a free molecule that stands for one site of SiGe's oxide, with no lattice to hold it. The etchant is met in buffered and dilute HF. Clusters and etchants are crossed systematically, so this needn't be a workable etch, and one step's rate isn't a film's etch rate.", "cluster_smiles": "[OH][Ge:1]([OH])([OH])[O:2][SiH3]", "etchant_smiles": "[F-:3].F", "numbered_atoms": "1 is the centre, 2 leaves it, and 3 or an atom like it attacks. Protons on N, O, S and halogens are free to move, so the names are of the starting forms.", "total_charge": -1, "method": {"search": "A learned potential (OrbMol-v2), with a correction for the solvent that we fitted to DFT, searched at random for the complexes, intermediates and saddles, with protons passing directly or by way of the other molecules. It kept only paths on which the named etchant breaks the named bond, though a water may bind the centre too, and which leave the cluster's other bonds whole. So an attack by another of the molecules, on another bond or on a capping group may be faster. Most of that search ran on a quicker network that we taught to copy the potential, which then refined the lowest. All structures are closed shells, so no path by way of radicals, or of the solid's own electrons and holes, was searched.", "structures_and_vibrations": "B3LYP-D4 in PySCF, in a C-PCM continuum of water with SMD's radii (but at least 2 Å for metals), then converged the lowest candidates, followed each saddle downhill to both its ends by relaxations in short steps, and gave the vibrations, by differences of its forces. Its basis is def2-SVP on H to F, and def2-TZVP on heavier atoms without the main groups' f functions, with diffuse functions on N, chalcogens and halogens. Every structure, vibration and energy here is from DFT or beyond. ", "energies": "Final energies are single points by PySCF, in the def2-TZVPD basis with density fitting, in SMD's continuum of water at 25 °C, with SMD18's radii for Br and I and at least 2 Å for each metal. Elements past Kr have def2's scalar-relativistic core potentials, and there is no other relativity, no spin–orbit coupling and no counterpoise correction. The second continuum is C-PCM, with 1.2 times the van der Waals radii (1.32 Å for H, and at least 2.4 Å for metals) and no surface tensions. The values in a vacuum are on the same structures. There most ions with two or more negative charges don't bind their last electrons, which only the basis holds in. CCSD(T) is a composite estimate of its basis limit in a vacuum, with ωB97M-V's solvation energy added: Hartree–Fock in quadruple zeta, MP2's correlation extrapolated from triple and quadruple zeta (both by PySCF), and Psi4's DLPNO-CCSD(T) less its local MP2 in triple zeta, with its normal cut-offs, but for a tight one on pairs and looser ones on triples. The bases are jun-cc-pV(n+d)Z for H, B to F and Al to Cl, cc-pwCVnZ for the d block, and aug-cc-pwCVnZ less its highest diffuse shell for the heavier p block, with core potentials from Cu on. The d block's outer cores and the heavier p block's d shells are correlated, and other cores are frozen. On 14 small reactions of ours, the local approximation was 0.014 eV (0.6% of their mean size) from canonical CCSD(T) on average, and at most 0.04 eV (3%), and bound every complex a little too weakly.", "charges_and_bond_orders": "Charges, Wiberg's bond orders (both in intrinsic atomic orbitals) and frontier levels are ωB97M-V's in SMD. Atoms are numbered by their lines in that point's own structure, and angles are in degrees.", "free_energies": "A free energy adds to each method's energy the zero-point and thermal terms of a rigid rotor and harmonic oscillator, with Grimme's free-rotor entropy for soft modes, at 1 mol/L. Each state is the lowest arrangement that was found for it, with no symmetry number or entropy of conformers, so values are for one bond. Changes of conformer and of hydrogen bonds, the moves of protons away from an intermediate's centre or within the reactants' and products' complexes, and a metal's uptake of water are all taken to be fast.", "barriers_and_rates": "The barrier is the largest rise in free energy along the path, from the separate reactants, their complex, or any intermediate that is reached before that rise's top. B3LYP-D4, with estimated thermal terms, judges which minima off the path are so reached. But where such a minimum seemed deep enough to raise the barrier, and its way in lay within about 30 kJ/mol of that top, ωB97M-V at 25 °C settles it for all methods. Every method's barrier is along the path that is lowest by ωB97M-V, which needn't be its own lowest. Rates are Eyring's, with no tunnelling or recrossing. The continuum is that of pure water at 25 °C at every temperature, which is a rough stand-in for a hot or concentrated bath, and its own entropy is counted in the energy. Bringing molecules together costs a gas's entropy here, so a barrier from the separate reactants probably grows too fast with temperature, by roughly 15 kJ/mol in 100 K, and these rates give no reliable activation energy."}, "known_errors": "These calculations missed their check against measurements, in every method. On 31 measured rates of molecules in water, ωB97M-V's barriers are 13 kJ/mol (17%) off on average, which is over a hundredfold in rate. It orders 49 of 53 clearly different pairs of molecules' rates rightly, but its differences are about as far off as the measured ones are large. Against 19 etch rates of Si, Ge and their compounds, each taken as one site's barrier, it's 27 kJ/mol (30%) off, and orders only 16 of 21 clear pairs rightly, so it doesn't predict selectivities. Its 22 activation energies are 30 kJ/mol (51%) too low on average. No molecule tested an oxidation, fluoride's attack on Si, or any bond of Si or Ge but Si–O, and nothing tested HfO₂, ZrO₂, a low-k film or any III–V compound but AlN. The continuum alone hydrates a small ion too weakly, so with few waters the separate reactants lie too high, by tens of kJ/mol where there are none, and the levels above them are too low. The barrier can still be much higher, with so little water to carry a proton or hydrate the group that leaves. In our own tests, three new searches in place of the one, with an earlier and less thorough way of following them up, moved 102 barriers by 4 kJ/mol (6%) on average, 13 of them by over 10, and by at most 26. Converging and vibrating the structures again in a triple-zeta basis on every atom moved 21 smaller cases' barriers by 1.2 kJ/mol (1.4%) on average, and by at most 4. The forces leave out the grid's response. Adding it, on a finer grid, moved 34 structures' free energies by 0.3 kJ/mol on average (0.4% of a typical barrier), and by at most 3.", "separate_reactants": {"about": "The zero of every level is the cluster alone at 1 mol/L, and the etchant together with its waters at 1 mol/L, each in the continuum.", "cluster": {"centre": "Ge2", "centre's_charge": 1.8, "centre's_neighbours": [{"atoms": "Ge2–O5", "group": "O(Si), which leaves", "length_ang": 1.762, "bond_order": 0.74, "charge": -0.98, "hydrogen_bonds_accepted": 0}, {"atoms": "Ge2–O1", "group": "OH", "length_ang": 1.772, "bond_order": 0.78, "charge": -0.86, "hydrogen_bonds_accepted": 0, "angle_from_the_leaving_atom": 102}, {"atoms": "Ge2–O3", "group": "OH", "length_ang": 1.771, "bond_order": 0.78, "charge": -0.87, "hydrogen_bonds_accepted": 0, "angle_from_the_leaving_atom": 113}, {"atoms": "Ge2–O4", "group": "OH", "length_ang": 1.771, "bond_order": 0.78, "charge": -0.87, "hydrogen_bonds_accepted": 0, "angle_from_the_leaving_atom": 112}], "highest_filled_eV": -11.138, "lowest_empty_eV": 0.47, "imaginary_modes_counted_as_real_per_cm": ["2i"]}, "etchant_with_its_waters": {"molecules": "HF₂⁻ + H₂O", "highest_filled_eV": -11.22, "imaginary_modes_counted_as_real_per_cm": ["16i"]}}, "mechanism": "associative: the centre takes a new group, and the bond breaks afterwards", "lowest_path_found": [{"point": "the reactants' complex", "molecules": "GeSiH₆O₄ + HF₂⁻ + H₂O", "free_energy_at_25_C_kJ_per_mol": {"ωB97M-V": 10.1, "PBE0-D3(BJ)": 8.6, "r²SCAN-D4": 1.5, "LC-ωPBE-D3(BJ)": 16.7, "CCSD(T)": 11.5, "ωB97M-V in C-PCM": 6.2}, "energy_without_thermal_terms_by_ωB97M-V_kJ_per_mol": -56.4, "centre": "Ge2", "centre's_charge": 1.78, "centre's_neighbours": [{"atoms": "Ge2–O5", "group": "O(Si), which leaves", "length_ang": 1.761, "bond_order": 0.75, "charge": -0.98, "hydrogen_bonds_accepted": 0}, {"atoms": "Ge2–O1", "group": "OH", "length_ang": 1.772, "bond_order": 0.78, "charge": -0.9, "hydrogen_bonds_accepted": 0, "angle_from_the_leaving_atom": 107}, {"atoms": "Ge2–O3", "group": "OH", "length_ang": 1.775, "bond_order": 0.78, "charge": -0.89, "hydrogen_bonds_accepted": 0, "angle_from_the_leaving_atom": 105}, {"atoms": "Ge2–O4", "group": "OH", "length_ang": 1.774, "bond_order": 0.78, "charge": -0.9, "hydrogen_bonds_accepted": 0, "angle_from_the_leaving_atom": 108}]}, {"point": "saddle 1", "what": "Between the two ends of its descents, Ge2–F8 forms.", "unstable_mode_per_cm": "96i", "that_mode_mostly_changes": ["Ge2–F8"], "free_energy_at_25_C_kJ_per_mol": {"ωB97M-V": 15.7, "PBE0-D3(BJ)": 21.4, "r²SCAN-D4": 9.6, "LC-ωPBE-D3(BJ)": 26.5, "CCSD(T)": 23.2, "ωB97M-V in C-PCM": 10.2}, "energy_without_thermal_terms_by_ωB97M-V_kJ_per_mol": -45.6, "centre": "Ge2", "centre's_charge": 1.75, "centre's_neighbours": [{"atoms": "Ge2–O5", "group": "O(Si), which leaves", "length_ang": 1.797, "bond_order": 0.67, "charge": -1.0, "hydrogen_bonds_accepted": 0}, {"atoms": "Ge2–O1", "group": "OH", "length_ang": 1.786, "bond_order": 0.75, "charge": -0.88, "hydrogen_bonds_accepted": 0, "angle_from_the_leaving_atom": 98}, {"atoms": "Ge2–O3", "group": "OH", "length_ang": 1.784, "bond_order": 0.75, "charge": -0.88, "hydrogen_bonds_accepted": 0, "angle_from_the_leaving_atom": 99}, {"atoms": "Ge2–O4", "group": "OH", "length_ang": 1.768, "bond_order": 0.79, "charge": -0.9, "hydrogen_bonds_accepted": 0, "angle_from_the_leaving_atom": 101}, {"atoms": "Ge2–F8", "group": "F", "length_ang": 2.374, "bond_order": 0.17, "charge": -0.63, "hydrogen_bonds_accepted": 1, "angle_from_the_leaving_atom": 173}]}, {"point": "intermediate 1", "what": "an adduct", "molecules": "GeSiH₆O₄F⁻ + HF + H₂O", "free_energy_at_25_C_kJ_per_mol": {"ωB97M-V": 3.5, "PBE0-D3(BJ)": 11.1, "r²SCAN-D4": -3.9, "LC-ωPBE-D3(BJ)": 14.1, "CCSD(T)": 16.4, "ωB97M-V in C-PCM": -0.8}, "energy_without_thermal_terms_by_ωB97M-V_kJ_per_mol": -66.0, "centre": "Ge2", "centre's_charge": 1.76, "centre's_neighbours": [{"atoms": "Ge2–O5", "group": "O(Si), which leaves", "length_ang": 1.794, "bond_order": 0.69, "charge": -0.99, "hydrogen_bonds_accepted": 0}, {"atoms": "Ge2–O1", "group": "OH", "length_ang": 1.896, "bond_order": 0.53, "charge": -0.8, "hydrogen_bonds_accepted": 1, "angle_from_the_leaving_atom": 88}, {"atoms": "Ge2–O3", "group": "OH", "length_ang": 1.81, "bond_order": 0.7, "charge": -0.85, "hydrogen_bonds_accepted": 1, "angle_from_the_leaving_atom": 118}, {"atoms": "Ge2–O4", "group": "OH", "length_ang": 1.799, "bond_order": 0.74, "charge": -0.88, "hydrogen_bonds_accepted": 0, "angle_from_the_leaving_atom": 121}, {"atoms": "Ge2–F8", "group": "F", "length_ang": 1.884, "bond_order": 0.46, "charge": -0.64, "hydrogen_bonds_accepted": 0, "angle_from_the_leaving_atom": 90}]}, {"point": "saddle 2", "what": "Between the two ends of its descents, Ge2–O5 breaks and H16 moves from F8 to O5.", "unstable_mode_per_cm": "147i", "that_mode_mostly_changes": ["O5–H16", "F8–H16"], "free_energy_at_25_C_kJ_per_mol": {"ωB97M-V": 21.2, "PBE0-D3(BJ)": 27.3, "r²SCAN-D4": 10.6, "LC-ωPBE-D3(BJ)": 31.9, "CCSD(T)": 34.1, "ωB97M-V in C-PCM": 18.9}, "energy_without_thermal_terms_by_ωB97M-V_kJ_per_mol": -45.7, "centre": "Ge2", "centre's_charge": 1.76, "centre's_neighbours": [{"atoms": "Ge2–O5", "group": "OH(Si), which leaves", "length_ang": 2.081, "bond_order": 0.36, "charge": -0.92, "hydrogen_bonds_accepted": 0}, {"atoms": "Ge2–O1", "group": "OH", "length_ang": 1.79, "bond_order": 0.75, "charge": -0.89, "hydrogen_bonds_accepted": 0, "angle_from_the_leaving_atom": 89}, {"atoms": "Ge2–O3", "group": "OH", "length_ang": 1.788, "bond_order": 0.74, "charge": -0.9, "hydrogen_bonds_accepted": 0, "angle_from_the_leaving_atom": 89}, {"atoms": "Ge2–O4", "group": "OH", "length_ang": 1.793, "bond_order": 0.74, "charge": -0.87, "hydrogen_bonds_accepted": 0, "angle_from_the_leaving_atom": 88}, {"atoms": "Ge2–F7", "group": "F", "length_ang": 1.83, "bond_order": 0.51, "charge": -0.64, "hydrogen_bonds_accepted": 0, "angle_from_the_leaving_atom": 177}], "other_changing_bonds": [{"atoms": "O5–H16", "length_ang": 1.199, "bond_order": 0.43}, {"atoms": "F8–H16", "length_ang": 1.146, "bond_order": 0.4}]}, {"point": "the products' complex", "molecules": "GeH₃O₃F₂⁻ + SiH₄O + H₂O", "free_energy_at_25_C_kJ_per_mol": {"ωB97M-V": -10.9, "PBE0-D3(BJ)": -1.4, "r²SCAN-D4": -16.2, "LC-ωPBE-D3(BJ)": 1.8, "CCSD(T)": 0.5, "ωB97M-V in C-PCM": -10.7}, "energy_without_thermal_terms_by_ωB97M-V_kJ_per_mol": -83.8, "centre": "Ge2", "centre's_charge": 1.8, "centre's_neighbours": [{"atoms": "Ge2–O5", "group": "OH(Si), which leaves", "length_ang": 3.795, "bond_order": 0, "charge": -0.91, "hydrogen_bonds_accepted": 1}, {"atoms": "Ge2–O1", "group": "OH", "length_ang": 1.795, "bond_order": 0.74, "charge": -0.88, "hydrogen_bonds_accepted": 0}, {"atoms": "Ge2–O3", "group": "OH", "length_ang": 1.795, "bond_order": 0.73, "charge": -0.88, "hydrogen_bonds_accepted": 0}, {"atoms": "Ge2–O4", "group": "OH", "length_ang": 1.814, "bond_order": 0.68, "charge": -0.84, "hydrogen_bonds_accepted": 1}, {"atoms": "Ge2–F7", "group": "F", "length_ang": 1.841, "bond_order": 0.5, "charge": -0.65, "hydrogen_bonds_accepted": 0}, {"atoms": "Ge2–F8", "group": "F", "length_ang": 1.883, "bond_order": 0.45, "charge": -0.63, "hydrogen_bonds_accepted": 1}]}], "barrier": {"at_25_C_kJ_per_mol": {"ωB97M-V": 21.2, "PBE0-D3(BJ)": 27.3, "r²SCAN-D4": 14.6, "LC-ωPBE-D3(BJ)": 31.9, "CCSD(T)": 34.1, "ωB97M-V in C-PCM": 19.7}, "range_over_the_methods_kJ_per_mol": 19.5, "that_range_as_percent_of_ωB97M-V's_barrier": 92, "by_ωB97M-V_it_runs": "from the separate reactants to saddle 2", "its_parts_by_ωB97M-V_kJ_per_mol": {"energy_in_a_vacuum": -118.2, "the_continuum": 72.5, "zero_point_energy": 9.2, "thermal_enthalpy": -3.4, "minus_T_times_entropy": 61.1}, "the_same_rise_by_the_structures'_B3LYP-D4_kJ_per_mol": 33.0}, "rates": [{"celsius": 25, "barrier_by_ωB97M-V_kJ_per_mol": 21.2, "log10_of_the_rate_per_second_with_1_mol_per_L_of_etchant": {"ωB97M-V": 9.1, "PBE0-D3(BJ)": 8.0, "r²SCAN-D4": 10.2, "LC-ωPBE-D3(BJ)": 7.2, "CCSD(T)": 6.8, "ωB97M-V in C-PCM": 9.3}, "log10_of_the_dilute_rate_constant_from_the_separate_reactants_by_ωB97M-V_L_per_mol_s": 9.1}, {"celsius": 80, "barrier_by_ωB97M-V_kJ_per_mol": 32.3, "log10_of_the_rate_per_second_with_1_mol_per_L_of_etchant": {"ωB97M-V": 8.1, "PBE0-D3(BJ)": 7.2, "r²SCAN-D4": 9.7, "LC-ωPBE-D3(BJ)": 6.5, "CCSD(T)": 6.2, "ωB97M-V in C-PCM": 8.4}}], "net_reaction": {"about": "That bond's reaction with the neutral reagent, between separate molecules in the continuum with no explicit water, each at 1 mol/L but for water, which is pure. Against eight measured equilibria, ωB97M-V's net reactions are 28 kJ/mol (109%) too favourable for the four in which HF replaces a borate's OH, and 6 (47%) off on average for the rest. Against the NBS tables (Wagman et al., J. Phys. Chem. Ref. Data 11, Suppl. 2, 1982), ωB97M-V in SMD hydrates a lone HF 14 kJ/mol (43%) too weakly, and a water 4 kJ/mol (16%) too strongly, which by itself makes the side with HF too high.", "smiles": "F + [OH][Ge]([OH])([OH])[O][SiH3] >> O[SiH3] + [OH][Ge]([OH])([OH])[F]", "free_energy_at_25_C_kJ_per_mol": {"ωB97M-V": -21.6, "PBE0-D3(BJ)": -20.3, "r²SCAN-D4": -24.2, "LC-ωPBE-D3(BJ)": -19.8, "CCSD(T)": -17.1, "ωB97M-V in C-PCM": -17.2}, "energy_without_thermal_terms_by_ωB97M-V_kJ_per_mol": -16.5}, "starts_in_the_search": 9740, "series": ["Ge–OSiH₃, with OH or F on the centre, in which what changes is the number of F groups on the centre", "Ge(OH)₃–OSiH₃ with each etchant"], "structures_ang": {"the separate cluster": ["O 1.865 -1.162 -1.121", "Ge 0.266 -0.451 -0.840", "O -0.191 0.815 -1.991", "O -1.086 -1.580 -1.021", "O 0.420 0.152 0.808", "Si -0.483 0.978 1.921", "H 1.944 -1.561 -2.004", "H 0.478 1.516 -2.065", "H -0.996 -2.368 -0.460", "H -0.630 2.396 1.510", "H 0.240 0.899 3.210", "H -1.827 0.366 2.054"], "the reactants' complex": ["O 0.206 1.108 0.882", "Ge -0.274 -0.515 0.356", "O -1.998 -0.625 -0.053", "O 0.748 -1.127 -0.958", "O -0.060 -1.580 1.742", "Si 0.678 -1.523 3.219", "F 0.034 0.461 -2.991", "F -2.237 0.181 -2.677", "O 0.622 2.531 -1.398", "H 0.388 1.690 0.095", "H -2.169 -0.338 -0.980", "H 0.579 -0.605 -1.783", "H 2.097 -1.111 3.080", "H -0.020 -0.567 4.112", "H 0.606 -2.887 3.792", "H -1.200 0.318 -2.855", "H 0.450 1.812 -2.054", "H 1.550 2.776 -1.530"], "saddle 1": ["O -0.666 0.514 1.881", "Ge 0.262 0.036 0.431", "O 0.596 -1.694 0.153", "O 0.067 1.061 -0.997", "O 1.892 0.551 0.984", "Si 2.542 1.001 2.422", "F -2.819 -1.487 -2.033", "F -1.920 -0.775 -0.038", "O -0.850 -0.113 -3.288", "H -1.592 0.246 1.753", "H -0.236 -2.137 -0.085", "H -0.309 0.602 -1.792", "H 1.988 2.299 2.887", "H 4.005 1.147 2.227", "H 2.295 -0.019 3.474", "H -2.419 -1.165 -1.105", "H -1.206 0.564 -3.885", "H -1.631 -0.631 -2.993"], "intermediate 1": ["O -0.823 -1.594 -0.775", "Ge 0.442 -0.192 -0.942", "O -0.860 0.994 -1.360", "O 1.301 -1.111 -2.228", "O 0.851 -0.423 0.789", "Si 1.881 0.408 1.771", "F -2.367 -1.633 1.038", "F 1.721 1.186 -1.069", "O -2.635 1.162 0.826", "H -1.287 -1.781 -1.606", "H -0.462 1.861 -1.539", "H 2.052 -0.590 -2.551", "H 1.746 -0.198 3.120", "H 1.528 1.847 1.861", "H 3.293 0.279 1.335", "H -1.687 -1.618 0.237", "H -2.656 0.211 1.045", "H -2.037 1.191 0.047"], "saddle 2": ["O -0.480 -1.648 -1.623", "Ge -1.162 -1.108 -0.058", "O -0.165 -1.252 1.419", "O -2.779 -0.335 0.005", "O -0.352 0.782 -0.381", "Si -0.256 2.035 0.710", "F -1.965 -2.730 0.211", "F 1.460 0.416 -1.815", "O 2.435 -0.694 0.550", "H 0.226 -1.055 -1.943", "H 0.769 -1.010 1.207", "H -2.741 0.589 -0.283", "H 0.878 1.848 1.647", "H -0.057 3.296 -0.044", "H -1.524 2.095 1.473", "H 0.573 0.666 -1.134", "H 2.890 -1.538 0.410", "H 2.251 -0.356 -0.352"], "the products' complex": ["O 1.693 1.487 -2.792", "Ge 0.791 0.500 -1.595", "O 1.427 -1.063 -0.982", "O -0.801 1.082 -0.949", "O -1.514 -0.088 1.362", "Si -1.624 -1.741 1.358", "F -0.049 -0.385 -2.973", "F 1.629 1.426 -0.185", "O 0.834 1.124 2.432", "H 2.268 2.116 -2.329", "H 1.950 -0.915 -0.178", "H -1.507 0.844 -1.573", "H -2.529 -2.117 2.468", "H -0.297 -2.370 1.582", "H -2.172 -2.225 0.066", "H 1.194 1.271 1.533", "H -0.025 0.694 2.248", "H -1.267 0.361 0.507"]}, "run_times": ["search by a learned potential (OrbMol-v2) plus a model of solvation, 2 runs (12 to 18 atoms): 72 to 1,193 s each on 16 vCPUs (AMD EPYC, Intel Xeon).", "convergence of saddles, with the descents to their ends, by B3LYP-D4 in C-PCM water, in PySCF, 4 runs (18 atoms): 327 to 1,054 s each on 8 vCPUs (AMD EPYC).", "relaxation of the lowest candidates by B3LYP-D4 in C-PCM water, in PySCF, 3 runs (18 atoms): 193 to 291 s each on 8 vCPUs (AMD EPYC, Intel Xeon).", "vibrations by B3LYP-D4 in C-PCM water, in PySCF, 5 runs (18 atoms): 297 to 387 s each on 16 vCPUs (AMD EPYC).", "def2-TZVPD single points in PySCF, in four functionals in SMD water, and in ωB97M-V also in C-PCM and a vacuum, 12 runs (2 to 18 atoms): 11 to 629 s each on 4 vCPUs (AMD EPYC, Intel Xeon).", "relaxation of the lowest candidates by B3LYP-D4 in C-PCM water, in PySCF, 5 runs (2 to 12 atoms): 12 to 307 s each on 4 vCPUs (AMD EPYC, Intel Xeon).", "vibrations by B3LYP-D4 in C-PCM water, in PySCF, 5 runs (2 to 12 atoms): 7 to 275 s each on 4 vCPUs (AMD EPYC).", "search by a learned potential (OrbMol-v2) plus a model of solvation, 4 runs (2 to 8 atoms): 11 to 308 s each on 4 vCPUs (AMD EPYC)."]}